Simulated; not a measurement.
{"formula": "Sc3NiCu2", "space_group": "Cmmm", "property": "relaxed structure and formation energy", "method": {"name": "r²SCAN", "program": "dft", "known_error": "On alloys and other crystals with few anions or none in our tests, it missed measured formation enthalpies by 0.05 eV per atom and volumes by 1.5% on average. Its competing phases and elements may have used one too. Put on one zero, their energies agreed within 0.13 meV per atom in nine of ten, but about one magnetic run in fifty ended in another state."}, "notes": ["A learned potential took the relaxation's first steps, and DFT finished it. No distortion of lower symmetry was looked for, except any that an order of spins or orbitals brings, so the crystal may be unstable against one.", "The hull is built from a list of measured and predicted phases of these elements, in the same method. Most of those were relaxed by a learned potential and then loosely by DFT, which in a few left the potential's cell as it was.", "In our tests the cohesive energies of 22 transition metals missed by 0.4 eV per atom on average, and a compound carries its elements' errors in proportion.", "The states at the Fermi level are averaged over about 0.1 eV.", "A label such as Sc1 counts that element's sites, in the structure's order.", "The formation energy is relative to hcp Sc (ferromagnetic in r²SCAN, unlike the real metal; the moments lower that metal by about 40 meV per Sc atom), ferromagnetic fcc Ni and fcc Cu.", "Our list of phases has no other structure of this formula, so none was compared."], "structure": {"cell": {"a": 4.545, "b": 13.559, "c": 3.212}, "sites": [["Sc", "2a", 0, 0, 0], ["Sc", "4i", 0, 0.3376, 0], ["Ni", "2c", 0.5, 0, 0.5], ["Cu", "4j", 0, 0.1661, 0.5]], "relaxed_in": "r²SCAN", "before_relaxation": {"source": "a calculated one from the Alexandria database", "space_group": "Cmmm", "cell": {"a": 4.554, "b": 13.647, "c": 3.247}, "sites": [["Sc", "2a", 0, 0, 0], ["Sc", "4i", 0, 0.338, 0], ["Ni", "2c", 0.5, 0, 0.5], ["Cu", "4j", 0, 0.1674, 0.5]]}}, "values": {"formation_energy_eV_per_atom": -0.334, "energy_above_hull_meV_per_atom": 1, "cohesive_energy_eV_per_atom": 4.42, "band_gap_eV": 0.0, "states_at_fermi_level_per_eV_per_atom": 0.6, "unenhanced_sommerfeld_coefficient_mJ_per_K2_per_mol_of_atoms": 1.42, "density_g_per_cm3": 5.38, "volume_Å3_per_atom": 16.49, "magnetic_order": "none", "dimensions_of_bonding": 3, "is_polar": false, "nearest_neighbours_Å": {"Sc–Ni": 2.73, "Sc–Cu": 2.77}, "neighbours": {"Sc1": "4 Cu at 2.77 Å, 4 Ni at 2.78 Å and 6 Sc (4 at 3.16 and 2 at 3.21 Å)", "Sc2": "2 Ni at 2.73 Å, 6 Cu (4 at 2.78 and 2 at 2.83 Å) and 6 Sc (2 at 3.16, 2 at 3.21 and 2 at 3.29 Å)", "Ni": "8 Sc (4 at 2.73 and 4 at 2.78 Å), 4 Cu at 3.20 Å and 2 Ni at 3.21 Å", "Cu": "8 Sc (2 at 2.77, 4 at 2.78 and 2 at 2.83 Å), 2 Ni at 3.20 Å and 4 Cu (2 at 3.21 and 2 at 3.22 Å)"}, "lowest_mixture_of_other_formulas": [{"formula": "ScCu", "space_group": "Pm-3m", "share_of_atoms": 0.5, "formation_energy_eV_per_atom": -0.27, "structure_is_from": "the Materials Project"}, {"formula": "Sc3Ni2Cu", "space_group": "P4/mmm", "share_of_atoms": 0.5, "formation_energy_eV_per_atom": -0.402, "structure_is_from": "Alexandria"}], "energy_above_that_mixture_meV_per_atom": 1}, "notes_on_the_results": {"notes": ["The relaxed crystal is itself among the listed phases, one from Alexandria.", "No lower state came from starting with parallel or opposed spins."]}, "run_times": {"relaxation_and_ground_state": ["The learned potential PET-OMat, first guess at the structure, which DFT may not use (6 atoms): 8 s on 4 vCPUs (Intel Xeon).", "r²SCAN single point, 10 runs: from 9 s (6 atoms, 320 k-points, light settings) to 42 s (12 atoms, 160 k-points, spin-polarised, light settings) on 4 vCPUs (AMD EPYC), summing to 3.1 min.", "r²SCAN single point, 2 runs (12 atoms, spin-polarised, light settings): 12 s (168 k-points) and 15 s (192 k-points) on 16 vCPUs (AMD EPYC).", "r²SCAN relaxation (6 atoms, 384 k-points, 5 steps): 24 s on 4 vCPUs (AMD EPYC).", "r²SCAN single point with band energies (6 atoms, 432 k-points, bands at 359 k-points): 11 s on 16 vCPUs (AMD EPYC).", "Together these used 25 vCPU-minutes."]}}